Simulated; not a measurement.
{"formula": "Cs3KSb2O5", "space_group": "Cm", "property": "band gap", "method": {"name": "HSE06, without phonons or spin–orbit coupling, but for the values that name the coupling", "program": "dft", "known_error": "In our tests on 31 oxides and halides of Zn, Cd, Ga, In, Ge, Sn or Sb, HSE06's gap was nearly always narrower than the measured one, by 0.55 eV on average."}, "notes": ["HSE06's band edges were sought on its k-mesh, at points where the ground state's bands lie at or near their edges, and where its own levels pointed to a narrower gap. So a place that symmetry doesn't fix is usually taken from those bands, and is only rough.", "The change that spin–orbit coupling makes to the gap is from HSE06 made self-consistent with it.", "Coordinates of k are in the reciprocal axes of the conventional cell."], "values": {"band_gap_eV": 3.96, "gap_type": "indirect, but nearly direct", "valence_top_at": "Γ", "conduction_bottom_at": "near k = (0, 0.25, 0.5)", "least_direct_gap_eV": 3.99, "least_direct_gap_at": "near k = (0, 0.25, 0.5)", "band_gap_with_spin_orbit_eV": 3.93, "least_direct_gap_with_spin_orbit_eV": 3.96}, "structure": {"cell": {"a": 10.269, "b": 6.817, "c": 7.853, "beta": 99.93}, "sites": [["Cs", "2a", 0, 0, 0], ["Cs", "2a", 0.0184, 0, 0.5254], ["Cs", "2a", 0.3338, 0, 0.3529], ["K", "2a", 0.6688, 0, 0.6445], ["Sb", "2a", 0.3592, 0, 0.8507], ["Sb", "2a", 0.6644, 0, 0.1806], ["O", "2a", 0.5562, 0, 0.9402], ["O", "4b", 0.088, 0.2865, 0.2867], ["O", "4b", 0.357, 0.2178, 0.6963]], "relaxed_in": "r²SCAN+rVV10", "starting_structure": "a calculated one from the Open Quantum Materials Database"}, "ground_state": {"method": "r²SCAN+rVV10", "program": "dft", "energy_above_hull_meV_per_atom": 21, "band_gap_eV": 3.22, "band_gap_with_spin_orbit_eV": 3.19, "magnetic_order": "none"}, "run_times": {"this_property": ["HSE06 single point with band energies, 2 runs (11 atoms, 18 k-points): 12 s (bands at 1 k-point) and 19 s (bands at 6 k-points) on 16 vCPUs (Intel Xeon).", "HSE06+SOC single point with band energies (11 atoms, 18 k-points, bands at 1 k-point): 85 s on 16 vCPUs (Intel Xeon).", "Together these used 31 vCPU-minutes."]}}